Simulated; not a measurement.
{"film": "amorphous In–Ga–Zn oxide (In:Ga:Zn = 3:1:1)", "defect": "a proton", "series": "Protons in whole cells of amorphous In–Ga–Zn oxides, from film to film", "method": "Plane-wave PAW DFT in our DFT code, at the one k-point (¼, ¼, ¼) and at the film's own fixed lattice. r²SCAN found the structures, with the middle of a smooth cutoff at 330 eV in the searches and then at 540 eV. HSE06, DD-PBE0 and HISS are single points at those structures, at 510 eV. DD-PBE0 has 1/ε∞ = 0.26 of exact exchange, by the film's calculated ε∞, and HISS is a double range-separated hybrid. An even number of electrons was relaxed without spin, and then tested for a lower magnetic state in r²SCAN, but not in the hybrids. \"HSE06, relaxed\" has each structure converged again in HSE06. The search alone was at the k-point (½, ½, ½). A site is named by the metals about its O in the perfect film. The proton was relaxed from three starts on every O, and from more on the lower ones, with no anneal of the film. The hydride was relaxed in holes throughout the cell, and again about the lowest. A minimum or a hop wasn't kept if its atoms that move over 0.5 Å are 20 or more, and form a chain across the cell, and so join their own images. A glass can relax for good when it's disturbed. So at low or limiting minima the defect was undone and the film relaxed, and any gain of over 0.05 eV was added back there, and at each minimum that is nearer to that film than to the first. That test can miss a gain, so a low site may still owe some of its depth to one. It can also find a gain that a form hadn't taken, which puts that form too high. At −1, H was also searched throughout the cell as a hydroxyl beside two electrons that metals trap, mostly by drawing two metals together as the O between them made way. That search was at (¼, ¼, ¼), and passed over any form whose undoing left the glass itself lower. Each such form has its own correction for images. It had no hops, so how fast it arises is unknown. The table's energies are r²SCAN single points at 540 eV on the search's structures. An O's lowest minimum may also be one that the search for hops came upon, and the low sites were searched hardest. The cell's lowest were relaxed again at 540 eV. A linear fit of ours, of the hybrids' energies to interatomic distances, then picked any further minima of charge +1 that a hybrid might put under the lowest, and up to three of those were converged too. One was passed over if it lay in another relaxed film, or if its own or a neighbour's undoing showed a gain in r²SCAN, or by that fit one of over half its depth in a hybrid. No value is the fit's. A formation energy has the Fermi level at the same method's conduction edge, with the atoms at rest, counts O from ½O₂ and H from ½H₂, and has Kumagai and Oba's correction for a charge's images, as the mean over the cell's converged structures at that charge. The level is the Fermi level at which the lowest forms that were found at the two charges tie, wherever they lie in the cell. It's counted from that edge, so one in the gap is negative. Lengths, charges and harmonic wavenumbers are r²SCAN's. In, Ga and Zn count as bonded to O within 2.65, 2.35 and 2.5 Å, and to H within 2.45, 2.2 and 2.25. A bond to O is broken or made if it passes that by 0.15 Å on both sides.", "film's_making": "The film is modelled by 8 cubic, periodic and stoichiometric cells of 168 atoms, with no surface and no hydrogen of their own. A learned potential cooled each from a melt, at 10 K/ps from 1,900 to 700 K, at no pressure. r²SCAN relaxed the cells to zero pressure, though a cube keeps a shear stress of about 1 GPa, and aged them: it put a vacancy (neutral, and +2) or a proton at each O, or a hydride beside each metal atom, relaxed, undid that and relaxed again, and kept any form that was over 0.04 eV lower with no O–O or metal–metal bond. A wider search can still find lower ones. A sputtered or ALD film isn't made so, and its structure may differ.", "known_errors": "In six cells of different compositions, r²SCAN's search for the proton went on with more starts at every O and about 70% more hops, which lowered the lowest site in one, by 0.06 eV. An anneal by a learned potential, of 32 ps at up to 900 K, then led to a deeper site in two, by 0.12 and 0.18 eV (9 and 15% of the long-range barrier), or in all six, by up to 0.5, if changes that span the cell count. None of those cells was of lowered density. Some of a site's depth in a hybrid may be a gain of the film's that r²SCAN lacks. The remaining tests were of defects at single sites in such films. Forms in five compositions were relaxed again in cells eight times as large, in r²SCAN at the lower cutoff and with no new search. Some bare vacancies then gave their electrons to the band, and fell by 0.4 to 1.5 eV (30% of r²SCAN's gap or more), so the small cell can hold forms that a film wouldn't. They were all three neutral ones whose filled level lay within 0.3 eV of the conduction edge, three of 13 from there to 0.7, and seven of nine at +1 within 0.6, but none of 13 deeper forms. With electrons kept at the defect, 39 levels moved by 0.05 eV (root mean square; 4% of that gap), and 81 formation energies by 0.06, but 20 others, in which more than five atoms move over 0.5 Å, by 0.18 (15%). At the same structures, 16 r²SCAN levels differed in VASP by 0.04 eV, and 40 formation energies by 0.07 (root mean squares; 3 and 5% of the gap). From each method's conduction edge, 29 levels lay on average 0.57 eV higher in r²SCAN than in the RPA with G₀W₀'s edge, and 0.40 higher in HSE06 (19 and 14% of G₀W₀'s gap). DD-PBE0's and HISS's differed from the RPA's by 2 and 5% of it (root mean squares), though their gaps are 17% wider. Those tests were made before the hydroxyl was searched at −1. With about twice the starts its energy stayed within 0.05 eV at 17 of 24 sites, fell at six, by up to 0.3 eV (about 25% of r²SCAN's gap), and rose at one, by 0.4. A site then also starts from the whole cell's other minima, which lowered about one in eight, by a median of 0.3 eV and up to 1.2. Others may be missed by as much. In cells eight times as large, 20 forms with two electrons trapped beside one H were relaxed again too. Five of the nine whose filled level lay over r²SCAN's conduction edge or within 0.3 eV of it gave them to the band, but none of 11 deeper ones. With their electrons kept, their levels moved by 0.05 eV (root mean square; 3% of r²SCAN's gap). With the hydroxyl, 13 r²SCAN levels differed in VASP by 0.02 eV (2% of the gap), and 11 lay on average 0.57 eV over the RPA's, HSE06's 0.36 over, DD-PBE0's 0.04 under and HISS's 0.06 over (19, 12, 1 and 2% of G₀W₀'s gap). The correction for images puts its whole charge at the H, which by a model of two point charges lowers its level by about 0.02 eV.", "lab_check": "We found no measured thermodynamic level or formation energy of this defect in an amorphous film, so those and their trends with composition are unchecked. r²SCAN and HSE06 make H a shallow donor in crystalline ZnO, In₂O₃ and β-Ga₂O₃, as H or muonium is observed to be, while DD-PBE0 and HISS put its (+1/−1) level 0.3 eV under β-Ga₂O₃'s conduction edge. In dense amorphous InGaZnO₄ each method makes the lowest H⁺ stabler than the lowest H⁻ up to the conduction edge, in all eight cells, and in HSE06 no neutral atom was stable at any of 58 sites, as measured carriers and muons imply. A hydroxyl beside two trapped electrons, which was searched after that check, is stabler than the cell's lowest H⁺ at the edge in one of them in DD-PBE0 and HISS, and in none in r²SCAN or HSE06. With no bar set, H⁻'s filled level there (at the 50 or so sites where it stood out from the valence band) was on average 27% shallower in HSE06 than a measured state that grows with H but may be OH's, and 3 to 6% deeper in HISS and DD-PBE0. Five of hydrogen's harmonic wavenumbers in crystalline ZnO and In₂O₃ were 5.3% from measured ones in r²SCAN (root mean square, with the stretches' anharmonicity taken out), which just misses our bar of 5%. HSE06's gap of amorphous InGaZnO₄ is 21% under measured ones, and DD-PBE0's and HISS's are 8 to 9% over.", "cell": {"name": "cell 8", "atoms": "In42 Ga14 Zn14 O98", "side_Å": 12.97, "film's_density_g/cm³": 6.27, "defects_per_cm³": "5e+20"}, "table_in_r²SCAN": {"columns": "the O and its metals; and at its lowest minimum, H's distances to that O and to the next in Å, the furthest move of an atom of the film in Å, and the energy. Energies are in eV, over the table's lowest.", "rows": ["70 In3 1.000 1.80 1.1 0.65", "72 In4 0.978 1.99 0.5 1.23", "73 In2Zn 1.008 1.66 1.7 1.00", "74 In3 0.994 1.75 0.4 0.64", "75 In2GaZn 0.983 1.78 0.7 0.45", "76 In2GaZn 0.976 2.17 0.3 1.34", "77 InGa2 1.019 1.56 0.8 0.79", "78 In3Zn 0.989 1.93 0.9 1.42", "79 In2Zn2 0.972 2.28 0.6 0.99", "80 In2Ga2 1.068 1.44 0.9 1.14", "81 In3Ga 1.008 1.62 1.7 0.99", "82 In2GaZn2 0.983 1.79 1.6 1.11", "83 In3 0.967 2.41 0.2 0.63", "84 In2GaZn 0.985 1.75 0.5 0.85", "85 In3 1.013 1.61 0.4 0.85", "86 In3 0.976 2.18 0.4 0.92", "87 In3 0.973 2.50 0.3 0.81", "88 In3Ga 1.018 1.59 0.6 2.01", "89 In2Zn2 0.973 1.89 0.2 0.57", "90 In3 1.028 1.55 0.9 0.13", "91 InGa2 1.001 1.56 0.8 0.54", "92 In2Ga 0.970 2.56 0.3 0.93", "93 In2Ga 1.007 1.69 0.4 0.96", "94 In3 1.008 1.69 0.4 0.99", "95 InZn3 0.975 1.94 1.2 0.58", "96 In2Zn2 0.981 2.12 1.1 1.09", "97 In3Zn 0.984 1.90 1.0 1.27", "98 In3 0.975 2.11 0.5 0.86", "99 In2Zn2 1.061 1.44 0.4 0.67", "100 In4 0.990 1.83 1.1 0.83", "101 In2Ga 1.022 1.59 0.7 1.23", "102 In3Zn 1.034 1.60 0.6 1.26", "103 InGa2 0.982 1.76 0.7 1.00", "104 In2Zn2 0.973 2.05 0.3 0.99", "105 In2Zn3 0.987 1.79 0.8 0.69", "106 In2Ga2 1.043 1.45 0.7 1.15", "107 InGaZn 0.994 1.83 0.3 1.02", "108 In2Zn2 1.018 1.64 1.0 1.00", "109 In2Zn2 0.991 1.82 0.8 0.77", "110 In2Zn2 0.975 2.12 0.4 0.92", "111 In4 0.974 2.20 1.1 0.90", "112 In3Ga 0.965 2.28 0.5 1.77", "113 In2GaZn 1.013 1.61 0.8 1.19", "114 In2Ga2 0.983 2.13 0.4 1.62", "115 In2GaZn 0.969 2.30 1.4 0.56", "116 In3 1.022 1.62 0.3 0.41", "117 InGa2 0.996 1.62 0.9 1.13", "118 InZn2 0.972 2.33 0.3 1.10", "119 In3Zn 0.997 1.76 1.1 1.39", "120 InGaZn2 1.083 1.38 0.7 1.20", "121 InGa2 0.975 2.20 0.3 1.69", "122 In2GaZn 0.982 2.20 0.7 1.05", "123 In4 0.997 1.78 0.4 2.41", "124 In3Ga 1.015 1.60 0.6 1.00", "125 InGa2 1.019 1.68 0.4 1.28", "126 In3Zn 0.971 2.34 1.2 0.84", "127 In2Ga2 0.995 1.70 0.3 2.49", "128 In4 1.018 1.58 0.4 1.11", "129 InGa 0.976 2.15 0.8 0.28", "130 In2Zn 0.975 1.96 0.8 0.79", "131 InGaZn 0.982 2.01 0.3 1.11", "132 In2Zn 0.974 2.21 1.8 0.57", "133 In2GaZn 0.973 2.17 0.6 1.23", "134 In3 0.994 1.74 0.7 1.17", "135 In2Zn 0.995 1.79 0.4 0.74", "136 In3 0.993 1.74 0.4 0.70", "137 In3Ga 1.035 1.59 0.7 1.64", "138 InGaZn 1.007 1.68 1.0 0.84", "139 InGa2Zn 1.049 1.44 0.5 1.33", "140 In3 0.977 2.37 0.2 0.88", "141 In3Ga 0.974 2.42 0.9 0.95", "142 In3Ga 1.005 1.64 0.4 1.13", "143 In2Ga 0.967 2.47 0.9 1.07", "144 In2Ga 1.042 1.54 0.4 1.49", "145 In3Zn 1.015 1.59 1.3 1.08", "146 In2Ga 1.007 1.68 0.7 1.33", "147 In2GaZn 0.988 1.92 0.4 1.74", "148 InGa2 0.983 1.91 0.5 0.00", "149 In4 0.984 1.94 0.8 1.39", "150 In3 0.980 2.07 0.5 1.19", "151 InGa3 0.999 1.53 0.4 1.57", "152 In4 0.998 1.70 0.9 0.84", "153 In3Zn 0.997 1.79 1.0 0.91", "154 In4 0.986 1.87 0.9 1.13", "155 InGaZn 1.020 1.62 1.3 1.03", "156 InGaZn 1.038 1.51 1.2 0.95", "157 In2GaZn 0.977 2.29 0.4 1.54", "158 In4 0.969 2.19 0.9 1.35", "159 In3 0.972 2.16 0.4 0.66", "160 In2Zn 0.967 2.35 0.9 0.79", "161 In4 0.974 2.33 0.5 1.70", "162 In3Zn 1.064 1.43 0.5 0.68", "163 In2Ga2 0.976 2.17 0.4 1.91", "164 InGaZn 0.995 1.69 0.5 0.45", "165 InGaZn 0.999 1.77 1.6 0.88", "166 In3Zn 1.001 1.80 2.2 1.01", "167 InGaZn 0.966 2.17 0.3 0.38"], "mean_eV": 1.04, "standard_deviation_eV": 0.42, "mean_by_metals_eV": {"In3": "0.77 at 15 sites", "In2Zn": "0.78 at 5 sites", "InGaZn": "0.83 at 8 sites", "In2Zn2": "0.87 at 8 sites", "InGa2": "0.92 at 7 sites", "In3Zn": "1.09 at 9 sites", "In2GaZn": "1.11 at 9 sites", "In2Ga": "1.17 at 6 sites", "In4": "1.29 at 10 sites", "In3Ga": "1.36 at 7 sites", "In2Ga2": "1.66 at 5 sites"}}, "O_on_which_no_minimum_was_kept": {"In3Ga": 1}, "cell's_gap_eV": {"r²SCAN": 0.95, "HSE06": 2.0, "DD-PBE0": 2.79, "HISS": 2.9, "HSE06, relaxed": 2.06}, "lowest_at_charge_+1": [{"site": "O 148 (InGa2)", "its_metals_in_the_perfect_film_(and_how_many_O_each_has)": "Ga at 1.85 Å (5 O), Ga at 1.95 Å (6 O), In at 2.16 Å (5 O)", "hydrogen_is": "a hydroxyl", "hydrogen": [{"nearest_O_Å": 0.983, "next_O_Å": 1.91, "between_those_O_Å": 2.69, "nearest_O's_metals": "Ga at 1.93 Å (5 O), Ga at 2.11 Å (6 O), In at 2.62 Å (6 O)", "Bader_charge_e": 0.61}], "H's_wavenumbers_cm⁻¹": [3421, 1028, 838], "film's_change": {"furthest_move": "In by 0.51 Å", "move_over_0.5_Å": "1 In", "bonds_made": "1 In–O"}, "atoms_within_3.5_Å_xyz": "H 0.00 0.00 0.00; O -0.83 -0.52 -0.05; O 1.85 -0.47 0.09; O 0.43 2.14 0.08; Ga -2.19 0.66 0.66; O 0.10 0.45 -2.52; In 0.90 -2.36 0.66; Ga -1.56 -0.53 -2.03; O -2.25 1.38 -1.19; In 2.38 1.62 0.38; In 2.02 -0.68 -1.98; In -0.50 2.60 -1.72; O 0.94 -1.64 2.59; O -2.01 0.07 2.51; O -2.16 2.43 1.29", "formation_energy_eV": {"r²SCAN": -1.7, "HSE06": -1.56, "DD-PBE0": -1.23, "HISS": -1.24, "HSE06, relaxed": -1.53}}, {"site": "O 148 (InGa2)", "its_metals_in_the_perfect_film_(and_how_many_O_each_has)": "Ga at 1.85 Å (5 O), Ga at 1.95 Å (6 O), In at 2.16 Å (5 O)", "hydrogen_is": "a hydroxyl", "hydrogen": [{"nearest_O_Å": 0.987, "next_O_Å": 1.83, "between_those_O_Å": 2.69, "nearest_O's_metals": "Ga at 1.91 Å (5 O), Ga at 2.03 Å (5 O)", "Bader_charge_e": 0.62}], "H's_wavenumbers_cm⁻¹": [3313, 1115, 815], "film's_change": {"furthest_move": "Zn by 0.92 Å", "move_over_0.5_Å": "1 Zn and 1 In", "bonds_broken": "1 In–O and 1 Zn–O", "bonds_made": "1 In–O and 1 Zn–O"}, "atoms_within_3.5_Å_xyz": "H 0.00 0.00 0.00; O -0.90 -0.40 -0.08; O 1.78 -0.41 0.15; O 0.45 2.19 0.16; Ga -2.15 0.79 0.74; O 0.12 0.48 -2.44; Ga -1.49 -0.62 -2.01; In 0.99 -2.36 0.78; In 2.06 -0.65 -1.90; In 2.39 1.66 0.47; O -2.36 1.72 -1.00; In -0.46 2.64 -1.65; O -1.93 0.10 2.57; O 1.03 -1.62 2.69", "formation_energy_eV": {"r²SCAN": -1.69, "HSE06": -1.54, "DD-PBE0": -1.21, "HISS": -1.24, "HSE06, relaxed": -1.49}}], "lowest_H⁻_at_charge_−1,_from_164_starts": [{"hydrogen_is": "H on metal", "hydrogen": [{"nearest_O_Å": 2.658, "its_metals": "Zn at 1.66 Å (3 O), In at 1.93 Å (5 O)", "Bader_charge_e": -0.46}], "H's_wavenumbers_cm⁻¹": [1596, 833, 559], "film's_change": {"furthest_move": "O by 1.28 Å", "move_over_0.5_Å": "7 O, 1 Zn, 1 Ga and 3 In", "bonds_broken": "5 In–O, 1 Ga–O and 1 Zn–O", "bonds_made": "3 In–O, 2 Ga–O and 2 Zn–O"}, "atoms_within_3.5_Å_xyz": "H 0.00 0.00 0.00; Zn 1.42 0.62 0.61; In -0.64 -0.90 -1.58; O 0.42 1.79 1.92; O 0.35 -2.69 -0.56; O -1.78 0.97 -1.93; O 1.15 -0.49 -2.58; O 2.51 -0.78 1.35; O -2.34 -1.86 -0.58; O 2.79 1.35 -0.69; In -1.38 -2.73 1.06; O -2.15 2.39 0.92; In 2.41 -2.38 0.04; O -2.09 -0.65 2.59", "formation_energy_eV": {"r²SCAN": 1.24, "HSE06": 1.12, "DD-PBE0": 0.78, "HISS": 0.76, "HSE06, relaxed": 1.08}}, {"hydrogen_is": "H on metal", "hydrogen": [{"nearest_O_Å": 2.415, "its_metals": "In at 1.79 Å (4 O), In at 1.92 Å (5 O)", "Bader_charge_e": -0.39}], "H's_wavenumbers_cm⁻¹": [1622, 984, 672], "film's_change": {"furthest_move": "O by 0.94 Å", "move_over_0.5_Å": "1 O", "bonds_broken": "1 In–O", "bonds_made": "1 In–O"}, "atoms_within_3.5_Å_xyz": "H 0.00 0.00 0.00; In -0.12 -1.00 -1.48; In 1.71 0.32 0.83; O 1.02 -1.63 1.46; O 0.17 1.01 -2.33; O -1.98 1.79 -0.22; O -2.19 -0.51 -1.56; O 0.78 1.41 2.35; O 2.77 -0.25 -0.90; O 1.78 2.49 0.02; O -1.96 -2.18 1.04; O 0.39 -3.11 -1.26; In -1.21 1.18 2.93; In -3.41 0.28 0.21; In -1.99 1.65 -2.31", "formation_energy_eV": {"r²SCAN": 1.28, "HSE06": 1.03, "DD-PBE0": 0.67, "HISS": 0.53, "HSE06, relaxed": 0.99}}], "level_(+1/−1)_with_H⁻_alone_at_−1,_from_the_conduction_edge_eV": {"r²SCAN": 1.47, "HSE06": 1.3, "DD-PBE0": 0.95, "HISS": 0.89, "HSE06, relaxed": 1.26}, "methods_agree_on_its_sign": true, "lowest_hydroxyls_beside_two_trapped_electrons_at_charge_−1,_from_385_starts": [{"hydrogen_is": "a hydroxyl", "hydrogen": [{"nearest_O_Å": 0.973, "next_O_Å": 2.1, "between_those_O_Å": 2.7, "nearest_O's_metals": "In at 2.22 Å (5 O), In at 2.22 Å (6 O), In at 2.35 Å (5 O)", "Bader_charge_e": 0.59}], "trapped_electrons": {"of_the_highest_filled_level": "In with 4 O has 18% (and gains 0.52 e), In with 5 O has 12% (and gains 0.32 e)", "closest_of_those_metals": "In–In at 2.82 Å, against 3.27 in the perfect film"}, "H's_wavenumbers_cm⁻¹": [3618, 984, 697], "film's_change": {"furthest_move": "O by 0.89 Å", "move_over_0.5_Å": "1 O", "bonds_broken": "1 In–O", "bonds_made": "1 In–O"}, "atoms_within_3.5_Å_xyz": "H 0.00 0.00 0.00; O 0.49 -0.54 -0.64; O -1.90 0.70 -0.56; O 1.98 0.64 1.33; In -0.05 -2.57 0.05; In -1.21 -0.37 -2.25; In 2.49 0.42 -0.66; O -0.39 -1.74 1.99; O -1.68 -2.27 -1.32; In 1.26 -0.71 2.82; O -0.45 3.26 -0.10; Ga -1.78 2.54 -1.16; O 0.54 -0.78 -3.34; O -0.87 1.88 -2.80", "formation_energy_eV": {"r²SCAN": 0.53, "HSE06": 0.3, "DD-PBE0": 0.0, "HISS": 0.08, "HSE06, relaxed": 0.2}, "notes": ["Here, in r²SCAN, HSE06 and HISS, the highest filled level lies over the conduction edge or within 0.3 eV of it, so in a larger cell the band may take its electrons."]}, {"hydrogen_is": "a hydroxyl", "hydrogen": [{"nearest_O_Å": 1.015, "next_O_Å": 1.59, "between_those_O_Å": 2.59, "nearest_O's_metals": "In at 2.10 Å (6 O), Zn at 2.18 Å (5 O), In at 2.25 Å (4 O)", "Bader_charge_e": 0.63}], "trapped_electrons": {"of_the_highest_filled_level": "In with 4 O has 18% (and gains 0.47 e), In with 4 O has 18% (and gains 0.53 e)", "closest_of_those_metals": "In–In at 2.88 Å, against 3.53 in the perfect film"}, "H's_wavenumbers_cm⁻¹": [2722, 1117, 947], "film's_change": {"furthest_move": "O by 1.34 Å", "move_over_0.5_Å": "1 O", "bonds_broken": "1 In–O", "bonds_made": "1 Zn–O"}, "atoms_within_3.5_Å_xyz": "H 0.00 0.00 0.00; O -0.90 -0.13 0.45; O 1.28 0.04 -0.94; Ga 1.21 -1.67 -1.56; Zn -2.37 0.44 -1.04; In -1.41 -2.14 0.80; O 1.84 -0.99 1.79; O -1.10 1.01 -2.45; O -0.32 -2.60 -1.17; In 2.84 0.17 0.40; In -1.80 1.24 1.99; O 0.47 2.97 0.15; In 0.85 0.57 2.91; O -2.69 -1.52 -0.90; In 0.10 2.70 -1.86; O -2.84 1.72 0.25", "formation_energy_eV": {"r²SCAN": 0.65, "HSE06": 0.43, "DD-PBE0": 0.1, "HISS": 0.15, "HSE06, relaxed": 0.39}, "notes": ["Here, in r²SCAN, the highest filled level lies over the conduction edge or within 0.3 eV of it, so in a larger cell the band may take its electrons."]}, {"hydrogen_is": "a hydroxyl", "hydrogen": [{"nearest_O_Å": 1.026, "next_O_Å": 1.48, "between_those_O_Å": 2.48, "nearest_O's_metals": "In at 2.13 Å (3 O), In at 2.23 Å (6 O), In at 2.36 Å (6 O)", "Bader_charge_e": 0.63}], "trapped_electrons": {"of_the_highest_filled_level": "In with 3 O has 20% (and gains 0.61 e), In with 5 O has 16% (and gains 0.51 e)", "closest_of_those_metals": "In–In at 2.81 Å, against 3.51 in the perfect film"}, "H's_wavenumbers_cm⁻¹": [2544, 1294, 1054], "film's_change": {"furthest_move": "O by 2.78 Å", "move_over_0.5_Å": "4 O and 2 In", "bonds_broken": "5 In–O", "bonds_made": "5 In–O and 2 Zn–O"}, "atoms_within_3.5_Å_xyz": "H 0.00 0.00 0.00; O 0.61 -0.66 0.49; O -1.20 0.70 -0.52; In 0.30 -2.35 -0.76; O 1.14 0.00 -2.30; In 0.00 0.05 2.65; In -0.90 0.78 -2.56; O 0.09 2.09 1.91; In -2.79 -0.45 0.23; In -0.56 2.86 0.03; O -2.05 -0.40 2.12; In 2.82 -0.60 0.79; O 2.87 1.53 -0.05; O 2.09 0.49 2.46; O 0.15 2.59 -2.03; Ga 2.01 2.22 1.58", "formation_energy_eV": {"r²SCAN": 0.86, "HSE06": 0.54, "DD-PBE0": 0.2, "HISS": 0.23, "HSE06, relaxed": 0.45}, "notes": ["The film doesn't go back once this form is undone, but in r²SCAN stays 2.61 eV over where it began, which could hide a gain of its own."]}], "that_level_with_the_lower_of_H⁻_and_a_hydroxyl_beside_two_trapped_electrons_eV": {"r²SCAN": 1.11, "HSE06": 0.93, "DD-PBE0": 0.62, "HISS": 0.66, "HSE06, relaxed": 0.86}, "methods_agree_on_that_one's_sign": true, "note_on_it": "In r²SCAN, HSE06 and HISS it rests on a shallow trap, whose electrons the band may take in a larger cell.", "notes": ["The defect was undone at 72 minima of charge +1, and the film gained under 0.05 eV at each."], "run_times": ["rough r²SCAN relaxations of a search, in our DFT code, 178 runs (168 to 169 atoms): 241 to 3,347 s each on 4 vCPUs (AMD EPYC, Intel Xeon).", "r²SCAN single points at the search's sites, with the search for lower states, in our DFT code, 5 runs (169 atoms): 8 to 115 s each on one H200.", "r²SCAN single points at the search's sites, with the search for lower states, in our DFT code (169 atoms): 14 s on one H100.", "r²SCAN relaxation and single point, in our DFT code, 7 runs (169 atoms): 11 to 15 s each on one H200.", "single points in HSE06, DD-PBE0, HISS, with the search for lower states, in our DFT code, 20 runs (168 to 169 atoms): 37 to 83 s each on one H200.", "HSE06 relaxation and single point, in our DFT code, 8 runs (168 to 169 atoms): 20 to 27 s each on one H200.", "r²SCAN relaxation and single point, in our DFT code, 5 runs (168 to 169 atoms): 175 to 914 s each on 8 vCPUs (AMD EPYC, Intel Xeon).", "rough r²SCAN relaxations of a search, in our DFT code (168 atoms): 62 s on 8 vCPUs (AMD EPYC).", "single points in r²SCAN, HSE06, DD-PBE0, HISS, with the search for lower states, in our DFT code (168 atoms): 119 s on one H200.", "single points in HSE06, with the search for lower states, in our DFT code (168 atoms): 42 s on one H200.", "the whole cell's rough r²SCAN force constants, by finite differences, in our DFT code, 17 runs (169 atoms): 117 to 152 s each on one H200.", "r²SCAN saddle search and single point, in our DFT code, 12 runs (169 atoms): 13 to 14 s each on one H200.", "HSE06 saddle search and single point, in our DFT code, 12 runs (169 atoms): 27 to 31 s each on one H200.", "the molecule H₂ in each method, in our DFT code (2 atoms): 46 s on one H200.", "r²SCAN saddle search and single point, in our DFT code, 6 runs (169 atoms): 350 to 448 s each on 8 vCPUs (Intel Xeon).", "single points in HSE06, DD-PBE0, HISS, with the search for lower states, in our DFT code, 6 runs (169 atoms): 45 to 56 s each on one H100.", "HSE06 saddle search and single point, in our DFT code, 6 runs (169 atoms): 28 to 50 s each on one H100.", "the whole cell's rough r²SCAN force constants, by finite differences, in our DFT code, 6 runs (169 atoms): 138 to 176 s each on one H100.", "r²SCAN force constants by finite differences, in our DFT code, 7 runs (169 atoms): 11 to 17 s each on one H200.", "single points in HSE06, DD-PBE0, HISS, with the search for lower states, in our DFT code, 3 runs (169 atoms): 1,490 to 1,588 s each on 16 vCPUs (Intel Xeon).", "HSE06 relaxation and single point, in our DFT code, 2 runs (169 atoms): 455 to 904 s each on 16 vCPUs (AMD EPYC, Intel Xeon).", "r²SCAN force constants by finite differences, in our DFT code, 3 runs (169 atoms): 319 to 396 s each on 8 vCPUs (AMD EPYC).", "HSE06 relaxation and single point, in our DFT code (169 atoms): 44 s on one H100."]}